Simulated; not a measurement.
{"formula": "TaMn3", "space_group": "P3m1", "property": "relaxed structure and formation energy", "method": {"name": "r²SCAN", "program": "dft", "known_error": "On magnetic metals in our tests, it missed measured formation enthalpies by 0.08 eV per atom and volumes by 2% on average. Its competing phases and elements may have used any of our builds. Put on one zero, their energies agreed within 0.13 meV per atom in nine of ten, but about one magnetic run in fifty ended in another state."}, "notes": ["A learned potential took the relaxation's first steps, and DFT finished it. No distortion of lower symmetry was looked for, except any that an order of spins or orbitals brings, so the crystal may be unstable against one.", "In our tests the cohesive energies of 22 transition metals missed by 0.4 eV per atom on average, and a compound carries its elements' errors in proportion.", "The states at the Fermi level are averaged over about 0.1 eV.", "A label such as Ta1 counts that element's sites, in the structure's order.", "The formation energy is relative to bcc Ta and antiferromagnetic δ-Mn (lower in r²SCAN than its usual form).", "r²SCAN can give a metal moments that are too large, or that the real one lacks, and can choose the wrong order.", "r²SCAN's large moments on Mn made several metals' volumes over 5% too large in our tests."], "caution": "Some of these results are doubtful; see the notes after them.", "structure": {"cell": {"a": 4.95, "c": 7.933}, "sites": [["Ta", "1a", 0, 0, 0], ["Ta", "1a", 0, 0, 0.3623], ["Ta", "1b", "1/3", "2/3", 0.5069], ["Mn", "1b", "1/3", "2/3", 0.8663], ["Mn", "1c", "2/3", "1/3", 0.4319], ["Mn", "1c", "2/3", "1/3", 0.9317], ["Mn", "3d", 0.4948, 0.5052, 0.1815], ["Mn", "3d", 0.839, 0.161, 0.6842]], "relaxed_in": "r²SCAN", "before_relaxation": {"source": "a calculated one, made by putting other elements into a structure from the Materials Project or the Crystallography Open Database and relaxing it with the learned potential PET-OMat", "space_group": "P3m1", "cell": {"a": 4.74, "c": 7.842}, "sites": [["Ta", "1a", 0, 0, 0], ["Ta", "1a", 0, 0, 0.3779], ["Ta", "1b", "1/3", "2/3", 0.5154], ["Mn", "1b", "1/3", "2/3", 0.8778], ["Mn", "1c", "2/3", "1/3", 0.4418], ["Mn", "1c", "2/3", "1/3", 0.9417], ["Mn", "3d", 0.4928, 0.5072, 0.1895], ["Mn", "3d", 0.8392, 0.1608, 0.6966]]}}, "values": {"formation_energy_eV_per_atom": -0.044, "energy_above_hull_meV_per_atom": 27, "cohesive_energy_eV_per_atom": 4.45, "band_gap_eV": 0.0, "states_at_fermi_level_per_eV_per_atom": 0.62, "unenhanced_sommerfeld_coefficient_mJ_per_K2_per_mol_of_atoms": 1.46, "density_g_per_cm3": 10.23, "volume_Å3_per_atom": 14.03, "magnetic_order": "antiferromagnetic", "kind_of_order_is_decided_in_this_method": true, "net_moment_μB_per_formula_unit": 0.0, "formation_energy_with_spin_orbit_eV_per_atom": -0.048, "band_gap_with_spin_orbit_eV": 0.0, "states_at_fermi_level_with_spin_orbit_per_eV_per_atom": 0.63, "dimensions_of_bonding": 3, "is_polar": true, "nearest_neighbours_Å": {"Mn–Mn": 2.39, "Ta–Mn": 2.85}, "neighbours": {"Ta1": "15 Mn (9 at 2.86, 3 at 2.91 and 3 at 3.05 Å) and 1 Ta at 2.87 Å", "Ta2": "12 Mn (6 at 2.86, 3 at 2.90 and 3 at 2.91 Å) and 4 Ta (1 at 2.87 and 3 at 3.08 Å)", "Ta3": "13 Mn (7 at 2.85, 3 at 2.92 and 3 at 2.93 Å) and 3 Ta at 3.08 Å", "Mn1": "4 Ta (1 at 2.85 and 3 at 3.05 Å) and 12 Mn (3 at 2.86, 6 at 2.87 and 3 at 2.90 Å)", "Mn2": "6 Mn (3 at 2.47 and 3 at 2.49 Å) and 6 Ta (3 at 2.91 and 3 at 2.92 Å) [icosahedron]", "Mn3": "9 Mn (3 at 2.46, 3 at 2.47 and 3 at 2.90 Å) and 3 Ta at 2.91 Å [icosahedron]", "Mn4": "7 Mn at 2.40 to 2.86 Å and 5 Ta (4 at 2.86 and 1 at 2.93 Å) [icosahedron]", "Mn5": "8 Mn (6 at 2.39 to 2.56 and 2 at 2.87 Å) and 4 Ta (2 at 2.85, 1 at 2.86 and 1 at 2.90 Å) [icosahedron]"}, "lowest_mixture_of_other_formulas": [{"formula": "TaMn2", "space_group": "P6_3/mmc", "share_of_atoms": 0.75, "formation_energy_eV_per_atom": -0.095, "structure_is_from": "the Materials Project"}, {"formula": "Mn", "share_of_atoms": 0.25}], "energy_above_that_mixture_meV_per_atom": 27}, "notes_on_the_results": {"notes": ["The values with spin–orbit coupling rest on a further run, with no atom moved and the spins started along c. All the others leave it out. The coupling's change in the states at the Fermi level is only rough, above all near a band's edge, since its tetrahedra aren't corrected for the bands' curvature.", "The hull is built from a list of measured and predicted phases of these elements, in the same method. Most of those were relaxed by a learned potential and then loosely by DFT, which in a few left the potential's cell as it was. Where a further search of such a phase's structure and magnetic order ended lower and lowers the hull, that result counts.", "Another structure of this formula, one built by analogy with a form of TaNi₃, in space group Pmmn, lies 108 meV per atom above the crystal.", "In its magnetic order, a distortion strains the crystal by up to 1.5% and shifts atoms by up to 0.09 Å, which is averaged out in the structure that is given."]}, "run_times": {"relaxation_and_ground_state": ["The learned potential PET-OMat, first guess at the structure, which DFT may not use (12 atoms): 12 s on 4 vCPUs (Intel Xeon).", "r²SCAN single point, 4 runs (12 atoms, spin-polarised): from 60 s to 1.9 min (both of those: 320 k-points, light settings) on 4 vCPUs, summing to 5.5 min.", "r²SCAN single point, 3 runs (12 atoms, 320 k-points, spin-polarised, light settings): 46 to 54 s each on one H100 GPU, summing to 2.5 min.", "r²SCAN single point, 7 runs (spin-polarised, light settings): from 78 s to 7.2 min (both of those: 12 atoms, 320 k-points) on 16 vCPUs, summing to 24 min.", "r²SCAN relaxation, with its SCF unconverged (12 atoms, 288 k-points, spin-polarised, 3 steps): 51 min on 4 vCPUs (AMD EPYC 7R43).", "r²SCAN relaxation (12 atoms, 288 k-points, spin-polarised, 12 steps): 12 min on 16 vCPUs (AMD EPYC).", "r²SCAN single point, 38 runs (spin-polarised): from 9 s to 74 s (both of those: 12 atoms, 320 k-points, light settings) on 16 vCPUs, summing to 17 min.", "r²SCAN single point, 25 runs (spin-polarised, light settings): from 17 s to 2.0 min (both of those: 12 atoms, 288 k-points) on 4 vCPUs, summing to 22 min.", "r²SCAN single point, 5 runs (spin-polarised, light settings): from 4 s (24 atoms, 160 k-points) to 4 s (12 atoms, 320 k-points) on one H100 GPU, summing to 20 s.", "r²SCAN single point, with its SCF unconverged, 5 runs (12 atoms, 320 k-points, spin-polarised, light settings): 4.1 to 15 min each on 4 vCPUs, summing to 44 min.", "r²SCAN relaxation, 2 runs (spin-polarised): 68 s (24 atoms, 128 k-points, 8 steps) and 1.7 min (12 atoms, 288 k-points, 11 steps) on 16 vCPUs (AMD EPYC).", "r²SCAN relaxation, 3 runs (12 atoms, 288 k-points, spin-polarised): from 3.7 min (8 steps) to 5.4 min (9 steps) on 4 vCPUs (Intel Xeon), summing to 13 min.", "r²SCAN single point with band energies (24 atoms, 280 k-points, bands at 210 k-points, spin-polarised): 3.4 min on 16 vCPUs (Intel Xeon).", "r²SCAN single point with density of states (24 atoms, 54 k-points, 432-point k-mesh for the density of states, spin-polarised): 50 s on 16 vCPUs (AMD EPYC).", "r²SCAN+SOC single point with density of states (24 atoms, 54 k-points, 432-point k-mesh for the density of states): 24 min on 16 vCPUs (Intel Xeon).", "Together these used 32 vCPU-hours and 2.9 min of an H100."]}}